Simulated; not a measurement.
{"property": "how strain changes a point defect's energies", "host": "zinc-blende GaAs", "formula": "GaAs", "defect": "Cu on a site of Ga paired with S on a site of As", "symbol": "Cu_Ga–S_As", "method": "Plane-wave PAW DFT, in a supercell of 256 sites with one k-point away from Γ, Gaussian smearing of 0.01 eV and no symmetry, at 0 K and without vibrations, dispersion or spin–orbit coupling. Each charge starts from its own lowest site, structure and spin, which a search of many sites, rebonded shapes and random moves had found in r²SCAN and HSE06, without strain and with an older build. HSE06 relaxed the atoms to 0.005 eV/Å without strain, and to 0.01 at each strain of the series. DD-r²SCAN and r²SCAN each moved the atoms again, without strain. Each method has its own lattice and elastic constants, and its cutoff's middle is 390 eV in HSE06, 450 eV in DD-r²SCAN and 450 eV in r²SCAN. DD-r²SCAN is a dielectric-dependent global hybrid on r²SCAN, whose 8.6% of exact exchange is the inverse of r²SCAN's optical permittivity. G₀W₀ gives only the slope of the host's gap, on r²SCAN's orbitals and lattice and among 6×6×6 k-points, and warned that its gap or screening isn't converged. Each relaxed cell was searched for lower electronic states, with an open shell's net spin held. A strained one starts from the unstrained structure and magnetic order, so another form may come lower under strain. Dipoles come from the stress less the perfect supercell's, averaged over the defect's own symmetry. Charged formation energies have Kumagai and Oba's correction, with r²SCAN's static permittivity and its slope in the strain. Their dipoles take the band edge's own slope, in place of the program's estimated offset.", "known_error": "Against measurements, and as a share of their mean size, HSE06 missed the volumes of 12 dopants in Si, Ge, GaAs and diamond by 20% on average, the pressure shifts of 16 levels in Si, Ge, GaAs and InP by 19%, and the traceless dipoles of 6 defects in Si and diamond by 26%, with every clear sign right. Most of those levels' shifts are largely the band's own. No other host was checked, and so no oxide or nitride.", "definitions": "Strain and stress are positive in tension. The conventional cell's a lies along x and its b in the plane of x and y, and tensors are listed as xx, yy, zz, yz, xz and xy. The elastic dipole is minus the formation energy's slope in the strain, with the atoms' chemical potentials fixed. The relaxation volume is that energy's slope in the pressure, where 1 Å³ is 6.24 meV/GPa. It's the crystal's change of volume at a fixed number of sites. An atom's listed neighbours are only its nearest, and may leave out bonds that are over about a tenth longer. A charged defect's values depend on where its electrons go, and have the Fermi level tied to the valence band's top unless they name the conduction band. Where a strain splits either edge, dipoles and slopes take its mean, while the series takes the highest valence state and the lowest conduction one. Under biaxial strain the crystal is a film on the named plane with a free face, and under uniaxial stress a bar along the named direction with free sides, both by linear elasticity. Planes or directions that are alike in HSE06 are listed apart where another method tells them apart. They may be alike only by chance. Otherwise that method's state has less symmetry, or a slight distortion was averaged away in HSE06, and then which of them is singled out is arbitrary. Slopes are for the printed orientation under each equivalent plane or direction. The series takes at each sign the one that lowers the energy most, as if the defect could turn. Each charge is oriented and turned by itself, so the difference of two charges' printed slopes needn't be a level's.", "notes": ["In DD-r²SCAN and r²SCAN the dipole of the charge 0 has other axes than in HSE06, so that state has turned or taken another distortion."], "host_crystal": {"space_group": "F-43m", "a_b_c_Å": {"HSE06": [5.684, 5.684, 5.684], "DD-r²SCAN": [5.658, 5.658, 5.658], "r²SCAN": [5.668, 5.668, 5.668]}, "volume_per_atom_Å3": {"HSE06": 22.95, "DD-r²SCAN": 22.64, "r²SCAN": 22.76}, "bulk_modulus_GPa": {"HSE06": 72, "DD-r²SCAN": 75, "r²SCAN": 72}, "elastic_constants_in_HSE06_GPa": {"C11": 117, "C12": 50, "C44": 60}, "band_gap_eV": {"HSE06": 1.28, "DD-r²SCAN": 1.4, "r²SCAN": 0.96}, "gap_under_pressure_meV_per_GPa": {"HSE06": 117.0, "DD-r²SCAN": 113.9, "r²SCAN": 110.7, "G₀W₀": 123.9}, "dipole_to_add_per_unit_charge_for_the_conduction_band_in_HSE06_eV": [8.4, 8.4, 8.4, 0.0, 0.0, 0.0]}, "states": [{"charge": 0, "net_spin_μB": 1, "structure_in_HSE06": {"point_group_within_0.04_Å": "m", "in_words": "One Cu has 3 As at 2.39 to 2.41 Å and 1 S at 2.42 Å, and lies on a site of Ga, which in the perfect crystal has 4 neighbours at a mean 2.46 Å. One S has 1 Cu at 2.42 Å and 3 Ga at 2.42 to 2.43 Å, and lies on a site of As, which in the perfect crystal has 4 neighbours at a mean 2.46 Å. The largest moments, in μB, are 0.23 on Cu, 0.16 on As and 0.15 on As.", "nearest_atoms_Å": ["S 0.70 0.70 -0.69", "Cu -0.70 -0.70 0.69", "As -2.12 -2.12 -0.61", "As 0.59 -2.08 2.19", "As -2.09 0.59 2.18", "Ga 2.08 2.08 0.74", "Ga 2.08 -0.73 -2.08", "Ga -0.73 2.08 -2.08"]}, "Bader_charges_and_volumes_in_HSE06": "Cu +0.32 e and 16.0 Å³; S -0.97 e and 27.2 Å³; the perfect host's As -0.82 e and 29.4 Å³; the perfect host's Ga +0.82 e and 16.5 Å³", "elastic_dipole_eV": {"HSE06": [-5.0, -5.0, -2.3, 0.0, 0.0, 3.2], "DD-r²SCAN": [-3.5, -6.2, -3.5, -2.1, 1.0, 2.1], "r²SCAN": [-3.7, -6.2, -3.7, -2.0, 1.0, 2.0]}, "relaxation_volume_Å3": {"HSE06": -9.1, "DD-r²SCAN": -9.4, "r²SCAN": -10.0}, "slopes_of_the_formation_energy": {"meV_per_%_of_biaxial_strain": {"(0 0 1)": {"HSE06": 81, "DD-r²SCAN": 67, "r²SCAN": 67}, "(0 1 0)": {"HSE06": 31, "DD-r²SCAN": 18, "r²SCAN": 21}, "(1 0 0)": {"HSE06": 31, "DD-r²SCAN": 67, "r²SCAN": 67}}, "meV_per_%_of_strain_under_uniaxial_stress": {"[1 1 0]": {"HSE06": 7, "DD-r²SCAN": 12, "r²SCAN": 13}, "[1 -1 0]": {"HSE06": 73, "DD-r²SCAN": 54, "r²SCAN": 53}, "[1 0 -1]": {"HSE06": 14, "DD-r²SCAN": 19, "r²SCAN": 20}, "[0 1 1]": {"HSE06": 15, "DD-r²SCAN": 54, "r²SCAN": 53}, "[0 1 -1]": {"HSE06": 14, "DD-r²SCAN": 12, "r²SCAN": 13}, "[1 0 1]": {"HSE06": 15, "DD-r²SCAN": -1, "r²SCAN": 0}}}}, {"charge": -1, "net_spin_μB": 0, "structure_in_HSE06": {"point_group_within_0.04_Å": "3m", "in_words": "One Cu has 1 S at 2.38 Å and 3 As at 2.40 Å, and lies 0.15 Å from a site of Ga, which in the perfect crystal has 4 neighbours at a mean 2.46 Å. One S has 1 Cu at 2.38 Å and 3 Ga at 2.41 Å, and lies on a site of As, which in the perfect crystal has 4 neighbours at a mean 2.46 Å.", "nearest_atoms_Å": ["S 0.69 0.69 -0.69", "Cu -0.69 -0.69 0.69", "As -2.12 -2.12 -0.60", "As 0.60 -2.12 2.12", "As -2.12 0.60 2.12", "Ga 2.06 2.06 0.75", "Ga 2.06 -0.75 -2.06", "Ga -0.75 2.06 -2.06"]}, "Bader_charges_and_volumes_in_HSE06": "Cu +0.26 e and 16.0 Å³; S -0.96 e and 26.8 Å³", "elastic_dipole_eV": {"HSE06": [-4.4, -4.4, -4.4, 0.1, 0.1, -0.1], "DD-r²SCAN": [-4.7, -4.7, -4.7, 0.1, 0.1, -0.1], "r²SCAN": [-4.8, -4.8, -4.8, 0.1, 0.1, -0.1]}, "relaxation_volume_Å3": {"HSE06": -9.7, "DD-r²SCAN": -10.1, "r²SCAN": -10.6}, "relaxation_volume_with_the_Fermi_level_at_the_conduction_band_Å3": {"HSE06": -28.5, "DD-r²SCAN": -28.3, "r²SCAN": -28.3}, "slopes_of_the_formation_energy": {"meV_per_%_of_biaxial_strain": {"(0 0 1), (0 1 0), (1 0 0)": {"HSE06": 50, "DD-r²SCAN": 54, "r²SCAN": 55}}, "meV_per_%_of_strain_under_uniaxial_stress": {"[1 1 0], [1 0 -1], [0 1 -1]": {"HSE06": 26, "DD-r²SCAN": 28, "r²SCAN": 28}, "[1 -1 0], [0 1 1], [1 0 1]": {"HSE06": 24, "DD-r²SCAN": 25, "r²SCAN": 26}}}}], "levels": [{"transition": "(0/-1)", "above_the_valence_band_eV": {"HSE06": 0.23, "DD-r²SCAN": 0.3, "r²SCAN": 0.17}, "growth_of_its_distance_from_the_valence_band_meV_per_GPa": {"HSE06": -4, "DD-r²SCAN": -4, "r²SCAN": -4}, "growth_of_its_distance_from_the_conduction_band_meV_per_GPa": {"HSE06": 121, "DD-r²SCAN": 118, "r²SCAN": 114}}], "agreement_of_the_methods": "Each of the defect's volumes and slopes has 3 methods. Of the 16 that aren't close to zero, they differ on the sign of 1 (the uniaxial slope for the charge 0 on [1 0 1]), and their range is a median 18% of the largest size.", "series_in_HSE06": {"hydrostatic_pressure": {"volume_change_%": [-1.5, 0.0, 1.5], "pressure_GPa": [1.12, 0.0, -1.04], "band_gap_eV": [1.413, 1.285, 1.158], "charge_0": {"change_in_formation_energy_meV": [-64, 0, 59], "mean_distance_from_Cu_to_its_3_nearest_As_Å": [2.392, 2.403, 2.414], "mean_distance_from_S_to_its_1_nearest_Cu_Å": [2.391, 2.42, 2.452]}, "charge_-1": {"change_in_formation_energy_meV": [-68, 0, 62], "mean_distance_from_Cu_to_its_1_nearest_S_Å": [2.355, 2.381, 2.41], "mean_distance_from_S_to_its_1_nearest_Cu_Å": [2.355, 2.381, 2.41]}, "(0/-1)_above_the_valence_band_eV": [0.23, 0.234, 0.237]}, "biaxial_strain_on_(0 0 1)_unless_another_is_named": {"strain_%": [-2.0, -1.0, 0.0, 1.0, 2.0], "stress_GPa": [-2.67, -1.29, 0.0, 1.2, 2.32], "volume_change_per_unit_strain": 1.15, "band_gap_eV": [1.392, 1.342, 1.285, 1.114, 0.947], "rise_of_the_valence_top_beyond_its_mean_slope_meV": [82, 39, 0, 72, 141], "what_spin–orbit_coupling_would_add_to_that_rise_meV": [1, 1, 0, -29, -48], "charge_0": {"plane": ["(0 0 1)", "(0 0 1)", null, "(0 1 0)", "(0 1 0)"], "change_in_formation_energy_meV": [-188, -87, 0, 9, 10], "mean_distance_from_Cu_to_its_3_nearest_As_Å": [2.383, 2.393, 2.403, 2.411, 2.418], "mean_distance_from_S_to_its_1_nearest_Cu_Å": [2.383, 2.401, 2.42, 2.45, 2.48]}, "charge_-1": {"change_in_formation_energy_meV": [-199, -93, 0, -25, -55], "mean_distance_from_Cu_to_its_1_nearest_S_Å": [2.34, 2.36, 2.381, 2.407, 2.433], "mean_distance_from_S_to_its_1_nearest_Cu_Å": [2.34, 2.36, 2.381, 2.407, 2.433]}, "(0/-1)_above_the_valence_band_eV": [0.223, 0.228, 0.234, 0.2, 0.17]}, "uniaxial_stress_along_[1 1 0]_unless_another_is_named": {"strain_%": [-1.0, 0.0, 1.0], "stress_GPa": [-1.25, 0.0, 1.19], "volume_change_per_unit_strain": 0.56, "band_gap_eV": [1.27, 1.285, 1.2], "rise_of_the_valence_top_beyond_its_mean_slope_meV": [59, 0, 34], "what_spin–orbit_coupling_would_add_to_that_rise_meV": [-24, 0, -7], "charge_0": {"direction": ["[1 -1 0]", null, "[1 1 0]"], "change_in_formation_energy_meV": [-77, 0, 6], "mean_distance_from_Cu_to_its_3_nearest_As_Å": [2.397, 2.403, 2.407], "mean_distance_from_S_to_its_1_nearest_Cu_Å": [2.415, 2.42, 2.435]}, "charge_-1": {"direction": ["[1 1 0]", null, "[1 -1 0]"], "change_in_formation_energy_meV": [-86, 0, -12], "mean_distance_from_Cu_to_its_1_nearest_S_Å": [2.37, 2.381, 2.388], "mean_distance_from_S_to_its_1_nearest_Cu_Å": [2.37, 2.381, 2.388]}, "(0/-1)_above_the_valence_band_eV": [0.225, 0.234, 0.217]}}, "run_times": ["HSE06 relaxation and search for lower states of the perfect supercell, in the DFT code (256 atoms): 90 s on one H200.", "HSE06 relaxation and search for lower states, in the DFT code, 2 runs (256 atoms): 108 to 193 s each on one H100.", "HSE06 relaxations and searches for lower states under strain of the perfect supercell, in the DFT code, 5 runs (256 atoms): 169 to 315 s each on one H200.", "HSE06 relaxations and searches for lower states under strain, in the DFT code, 2 runs (256 atoms): 852 to 955 s each on one H100.", "DD-r²SCAN relaxation and search for lower states of the perfect supercell, in the DFT code (256 atoms): 122 s on one H200.", "DD-r²SCAN relaxation and search for lower states, in the DFT code, 2 runs (256 atoms): 143 to 281 s each on one H100.", "r²SCAN relaxation and search for lower states of the perfect supercell, in the DFT code (256 atoms): 281 s on 32 vCPUs (AMD EPYC).", "r²SCAN relaxation and search for lower states, in the DFT code, 2 runs (256 atoms): 770 to 3,127 s each on 32 vCPUs (AMD EPYC 9755)."]}